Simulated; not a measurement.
{"formula": "InGe6Se8", "space_group": "R-3", "property": "relaxed structure and formation energy", "method": {"name": "r²SCAN+rVV10", "program": "dft", "known_error": "On layered crystals in our tests, it missed measured formation enthalpies by 0.08 eV per atom and volumes by 1.9% on average. Its competing phases and elements may have used any of our builds. Put on one zero, their energies agreed within 0.13 meV per atom in nine of ten, but about one magnetic run in fifty ended in another state."}, "notes": ["The hull is built from a list of measured and predicted phases of these elements, in the same method. Most of those were relaxed by a learned potential and then loosely by DFT, which in a few left the potential's cell as it was.", "The states at the Fermi level are averaged over about 0.1 eV.", "A label such as Se1 counts that element's sites, in the structure's order.", "The formation energy is relative to fcc In, diamond Ge and trigonal Se.", "Our list of phases has no other structure of this formula, so none was compared."], "values": {"formation_energy_eV_per_atom": -0.217, "energy_above_hull_meV_per_atom": 117, "cohesive_energy_eV_per_atom": 3.46, "band_gap_eV": 0.0, "states_at_fermi_level_per_eV_per_atom": 0.38, "unenhanced_sommerfeld_coefficient_mJ_per_K2_per_mol_of_atoms": 0.89, "density_g_per_cm3": 5.19, "volume_Å3_per_atom": 25.22, "magnetic_order": "none", "dimensions_of_bonding": 2, "is_polar": false, "nearest_neighbours_Å": {"Ge–Se": 2.5, "In–Se": 2.76}, "neighbours": {"In": "6 Se at 2.76 Å [InSe₆ octahedron, angles 85 to 95°]", "Ge": "3 Se (1 at 2.50, 1 at 2.54 and 1 at 2.58 Å) and 1 Ge at 2.77 Å [GeSe₃, with angles of 95, 99 and 103°]", "Se1": "3 Ge at 2.54 Å", "Se2": "2 Ge at 2.50 and 2.58 Å and 1 In at 2.76 Å"}, "shortest_distances_of_other_pairs_Å": {"In–Ge": 3.64}, "lowest_mixture_of_other_formulas": [{"formula": "GeSe", "space_group": "R-3m", "share_of_atoms": 0.667, "formation_energy_eV_per_atom": -0.242, "structure_is_from": "Alexandria"}, {"formula": "InGeSe3", "space_group": "P-31m", "share_of_atoms": 0.333, "formation_energy_eV_per_atom": -0.517, "structure_is_from": "OQMD"}], "energy_above_that_mixture_meV_per_atom": 117}, "structure": {"cell": {"a": 9.245, "c": 15.333}, "sites": [["In", "3a", 0, 0, 0], ["Ge", "18f", 0.0029, 0.2405, 0.3615], ["Se", "6c", 0, 0, 0.2798], ["Se", "18f", 0.0416, 0.7698, 0.0956]], "relaxed_in": "r²SCAN+rVV10", "before_relaxation": {"source": "a calculated one from the Alexandria database", "space_group": "R-3", "cell": {"a": 9.398, "c": 15.632}, "sites": [["In", "3a", 0, 0, 0], ["Ge", "18f", 0.0019, 0.2403, 0.3635], ["Se", "6c", 0, 0, 0.2822], ["Se", "18f", 0.0415, 0.769, 0.0942]]}}, "notes_on_the_results": {"notes": ["DFT reaches this structure both by itself and after a learned potential has taken the relaxation's first steps. No distortion of lower symmetry was looked for, except any that an order of spins or orbitals brings, so the crystal may be unstable against one.", "Through its 6 Se, In shares edges with 6 Ge. Through its 3 Se, Ge shares an edge with 1 In, and corners with 4 Ge (Ge–Se–Ge 94 to 98°).", "The strongest bonds, judged by their lengths, form layers, and the shortest contact between those is Ge–Se at 3.45 Å.", "The GeSe in the mixture lies 29 meV per atom below a measured form, which is in space group Pnma (COD 1528768).", "No moments survive from a start with parallel spins.", "Its Fermi level lies about 0.3 eV below a gap of about 0.9 eV, with 1 hole between them for every 15 atoms."]}, "run_times": {"relaxation_and_ground_state": ["The learned potential PET-MAD, first guess at the structure, which DFT may not use (15 atoms): 12 s on 4 vCPUs (AMD EPYC).", "r²SCAN+rVV10 single point, 2 runs (15 atoms, 3×3×3 k-mesh, spin-polarised): 5 s each on 16 vCPUs (AMD EPYC).", "r²SCAN+rVV10 single point, 2 runs (15 atoms, 108 k-points, light settings): 11 s and 16 s (spin-polarised) on 4 vCPUs (AMD EPYC).", "r²SCAN+rVV10 relaxation, 3 runs (15 atoms): from 11 s (50 k-points, 4 steps) to 1.8 min (108 k-points, spin-polarised, 9 steps) on 16 vCPUs, summing to 2.5 min.", "r²SCAN+rVV10 relaxation, 2 runs (15 atoms): 3 s (7×7×7 k-mesh, 2 steps) and 4 s (5×5×5 k-mesh, 5 steps) on one H100 GPU.", "r²SCAN+rVV10 relaxation (15 atoms, 50 k-points, 5 steps): 23 s on 4 vCPUs (Intel Xeon 6975P-C).", "r²SCAN+rVV10 single point with band energies (15 atoms, 162 k-points, bands at 112 k-points): 37 s on 16 vCPUs (Intel Xeon).", "Together these used 57 vCPU-minutes and 7 s of an H100."]}}